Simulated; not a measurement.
{"step": "CH3N* → CH2N* + H*", "face": "hexagonal MoSi₂(10-11)", "about": "Part of a network of reactions for the thermal atomic layer deposition of MoSi2 on itself. The slab was cut from the crystal at rev-vdW-DF2's lattice (a = 4.612, c = 6.600 Å), and is 6.8 Å thick, with its lowest 45% of atoms held and Si outermost. In rev-vdW-DF2 it had the lowest surface energy, by only 0.7%, of 24 endings of 6 low-index faces that aren't polar, each in its smallest cell, at chemical potentials midway between those of the film's equilibria with its two neighbouring solids. In rev-vdW-DF2's tests of this slab with Cl, CO and an adatom, a finer k-mesh than the energies' moved an energy of adsorption by up to 0.02 eV (1.5%), a wider cell (where the site was the same) by 0.02 eV (1.3%), and more held layers by 0.03 eV (2.0%), where the percentages are of those energies' mean size. The solid MoSi2 of a cycle's reactions is the usual form, against which this one's static energy is +0.028 eV an atom in rev-vdW-DF2. The film is taken to be this form of the crystal, though it may grow in another, or be amorphous.", "method": "Plane-wave PAW DFT in our DFT code. rev-vdW-DF2 made the structures and vibrations, from starts that learned potentials proposed, and r²SCAN+rVV10, optB88-vdW and RPBE are single points on those structures. optB88-vdW is close kin to rev-vdW-DF2, so their agreement shows little, and RPBE has no dispersion, so it binds large fragments too weakly. A star marks what is adsorbed. Each fragment is alone in its cell on a clean face, where a film that grows is crowded and rough. Energies are electronic, with no zero-point energy unless they say so. The slab is Mo18Si42, with its lowest 27 atoms held, in a cell of 1.07 nm² by 22.5 Å, with a dipole correction. Its k-mesh is 2×2 shifted for structures and 3×3 for energies, which are extrapolated from a Gaussian smearing of 0.2 eV. Each energy had a search for lower electronic states. rev-vdW-DF2's also tested for a magnet, and the other methods have spin only where it found one. Wavenumbers are with the slab held still, so by the reduced mass the stretch of a bond to one of its atoms is too low, by up to about half where that atom is much the lighter. Reactants and products are each at their lowest found, and apart, from runs that aren't among those timed here. Atoms count as bonded within 1.22 times the sum of their covalent radii plus 0.1 Å, and hollows of different stacking aren't told apart.", "search": "The learned potential PET-MAD began 18 scans and 40 guesses with the bonds half made, and refined the lowest, which it also tried at 24 other places. Another learned potential climbed from 32 copies of the lowest tops. DFT tried 2 of the lowest paths, and a lower one may exist. Moves between sites and conformers are taken to be faster than the step. One calculator jumped between all these structures, which is the likely cause of any warning on its trajectory's energy.", "known_errors": ["Against 15 barriers of small molecules on Ru, Rh, Ir and NiAl, derived from measurements (three are those of functionals that match molecular beams, one of them RPBE), the mean absolute error was 0.41 eV (46% of the mean size) in rev-vdW-DF2, 0.50 (55%) in r²SCAN+rVV10, 0.35 (39%) in optB88-vdW and 0.16 (18%) in RPBE. On average rev-vdW-DF2 put the 7 from the gas 0.56 eV (77%) too low, the 5 splittings on the surface 0.29 eV (31%) too low and the 3 recombinations 0.28 eV (22%) too high. In rev-vdW-DF2, 29 differences between them of over 0.2 eV (0.87 on average) were 58% off, and 86% had the right sign. So rev-vdW-DF2 missed our pass mark (0.2 eV and 25%, with differences under 50% off and 85% right in sign). RPBE met it. Trends between faces are barely tested. No measured case had a halogen, a precursor or a large ligand, or was on Mo or a silicide.", "A random 162 steps were searched again on PET-MAD alone, about three times as hard and from another seed. In rev-vdW-DF2 its top was over 0.1 eV lower (about 14% of a typical barrier) in 24, and that much higher in 11. Only 10 of the lower ones were converged saddles that lead to the products, and those were at most 0.5 eV lower.", "As a test of the program alone, VASP made r²SCAN+rVV10 single points on the same structures for 1099 steps of smaller fragments without spin. Its barriers differed from our DFT code's by a mean 0.004 eV (0.6% of their mean size), and by at most 0.03."], "outcome": "The top is a saddle that was converged on DFT's forces, with a negative curvature along its mode. DFT relaxations from its two sides gave the structures before and after it. Those could stop at 0.05 eV/Å, so either may be a shelf and no true minimum.", "top_above_the_reactants_eV": {"rev-vdW-DF2": 0.88, "r²SCAN+rVV10": 0.84, "optB88-vdW": 0.91, "RPBE": 0.95, "range": "0.11 eV, 12% of their mean size (0.07 eV without RPBE)"}, "reaction_energy_eV": {"rev-vdW-DF2": 0.25, "r²SCAN+rVV10": 0.13, "optB88-vdW": 0.28, "RPBE": 0.52, "range": "0.39 eV, 132% of their mean size (0.15 eV without RPBE)", "signs": "agree"}, "rates": {"about": "By transition-state theory, at kT/h over the highest in free energy of the top and the two sides, with no tunnelling, diffusion or count of equivalent paths. Where two fragments meet, a constant is per site, and is to be multiplied by both coverages. The adsorbate's atoms vibrate harmonically on a rigid slab, with imaginary modes and those under 50 cm⁻¹ raised to that, which understates the entropy of what is loosely bound.", "°C": [200, 300, 400], "forward": {"rev-vdW-DF2_zero_point_change_to_the_top_eV": -0.17, "rev-vdW-DF2_prefactor_over_the_top_at_300_°C_per_s": "3.9e+12", "log10_rate_constant_per_s": {"rev-vdW-DF2": [5.0, 6.4, 7.3], "r²SCAN+rVV10": [5.3, 6.7, 7.6], "optB88-vdW": [4.6, 6.1, 7.1], "RPBE": [4.3, 5.8, 6.8], "range": [1.0, 0.9, 0.8], "range_without_RPBE": [0.7, 0.6, 0.5]}}, "backward": {"rev-vdW-DF2_zero_point_change_to_the_top_eV": -0.05, "rev-vdW-DF2_prefactor_over_the_top_at_300_°C_per_s": "1.8e+13", "log10_rate_constant_per_s": {"rev-vdW-DF2": [7.1, 8.2, 9.0], "r²SCAN+rVV10": [6.1, 7.4, 8.4], "optB88-vdW": [7.1, 8.2, 9.0], "RPBE": [9.2, 10.0, 10.5], "range": [3.1, 2.6, 2.1], "range_without_RPBE": [1.0, 0.8, 0.6]}}}, "in_rev-vdW-DF2": {"apart": {"CH3N*": "N to 1 Mo and 2 Si", "CH2N*": "C to 1 Si; N to 1 Mo and 2 Si", "H*": "H to 1 Mo and 1 Si"}, "along_the_path": {"before": {"eV_against_the_top_on_the_structures_mesh": -0.62, "parting_C1–H4_Å": 1.11, "bonded": "N to 1 Mo and 1 Si"}, "top": {"eV_against_the_top_on_the_structures_mesh": 0.0, "parting_C1–H4_Å": 1.53, "bonded": "H to 1 Si; N to 1 Mo and 1 Si"}, "after": {"eV_against_the_top_on_the_structures_mesh": -0.38, "parting_C1–H4_Å": 2.97, "bonded": "H to 1 Si; N to 1 Mo and 1 Si"}}, "at_the_top": {"bonds_to_the_slab_Å": {"H4–Si(s)": [1.67], "N5–Si(s)": [1.79], "N5–Mo(s)": [2.19]}, "own_bonds_Å": {"C1–H2": 1.1, "C1–H3": 1.1, "C1–N5": 1.34}, "bader_charge_e": -1.26, "bader_charges_e": {"C1": 0.5, "H2": 0.04, "H3": 0.05, "H4": -0.34, "N5": -1.52}, "work_function_eV": {"clean": 5.07, "with_it": 4.64}, "d_band_centre_of_the_bonded_atoms_when_clean_eV": -0.1, "largest_move_of_a_slab_atom_Å": 0.54, "wavenumbers_cm-1": "836i 231 240 352 446 496 543 946 1020 1149 1259 1401 1475 2931 3024", "structure_Å": "C1 0.00 0.00 1.48; H2 -0.63 -0.38 2.30; H3 1.07 0.09 1.69; H4 0.09 -1.38 0.83; N5 -0.54 0.82 0.57; Si(s) -0.38 -2.22 -0.53; Mo(s) 0.36 1.85 -1.13; Si(s) -2.22 0.43 0.08"}}, "run_times": ["a search for a fragment's poses with the learned potential PET-MAD (65 atoms): 158 s on 16 vCPUs (AMD EPYC).", "a search for a step's saddles with the learned potential PET-MAD (65 atoms): 585 s on 16 vCPUs (Intel Xeon).", "rev-vdW-DF2 search for a saddle and its ends in our DFT code, with the learned potential PET-MAD choosing the steps (65 atoms): 385 s on 16 vCPUs (AMD EPYC).", "rev-vdW-DF2 relaxation of a slab in our DFT code (60 atoms): 35 s on 16 vCPUs (Intel Xeon).", "rev-vdW-DF2 single point on a slab in our DFT code, with a search for lower electronic states, 3 runs (60 to 65 atoms): 17 to 202 s each on 16 vCPUs (AMD EPYC, Intel Xeon).", "r²SCAN+rVV10 single point on a slab in our DFT code, with a search for lower electronic states, 2 runs (60 to 65 atoms): 61 to 182 s each on 16 vCPUs (AMD EPYC, Intel Xeon).", "optB88-vdW single point on a slab in our DFT code, with a search for lower electronic states, 2 runs (60 to 65 atoms): 69 to 101 s each on 16 vCPUs (Intel Xeon).", "RPBE single point on a slab in our DFT code, with a search for lower electronic states, 2 runs (60 to 65 atoms): 34 to 42 s each on 16 vCPUs (Intel Xeon).", "searches for saddles and their ends with a learned potential, and not DFT (65 atoms): 35 s on one shared H100.", "rev-vdW-DF2 force constants of an adsorbate by finite differences in our DFT code (65 atoms): 303 s on 16 vCPUs (Intel Xeon)."]}